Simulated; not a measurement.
{"formula": "Ca6Sb2AsP", "space_group": "P2_1/c", "property": "point defect", "of": {"defect": "O on P's site"}, "method": {"name": "HSE06 supercell at one k-point, with the atoms held where r²SCAN+rVV10 left them after a search in PBEsol, and corrected for its size", "program": "VASP 6.6.1, with our DFT code for the band gap and the permittivities, and pydefect 0.10.1 for the correction"}, "notes": ["Charges from +1 to −1 were calculated, in a supercell of 60 atoms whose images lie 10.8 Å apart. There, at one mean-value k-point, away from Γ, VASP relaxed twelve defect structures with PBEsol, and then, with r²SCAN+rVV10, the best at each charge that the defect held. A relaxation stops, often at its first step in the second functional, once it is predicted to gain under 4 meV more in the first or 8 meV in the second, and that gain is counted. One that runs out of steps may have up to 50 meV left. The size correction (after Kumagai and Oba) uses a static permittivity of 16 to 28 by axis.", "Only the nearest neighbours are listed, so longer bonds may be left out.", "The remaining notes are on the crystal's structure and ground state.", "The gap in r²SCAN+rVV10 is typically 20 to 30% too narrow, by our tests."], "caution": "Some of these results are doubtful; see the notes after them.", "structure": {"cell": {"a": 7.446, "b": 7.862, "c": 12.933, "beta": 125.13}, "sites": [["Ca", "4e", 0.1357, 0.1926, 0.4413], ["Ca", "4e", 0.251, 0.6976, 0.4402], ["Ca", "4e", 0.3712, 0.0525, 0.2526], ["Sb", "4e", 0.2296, 0.0696, 0.7498], ["As", "2a", 0, 0, 0], ["P", "2d", 0.5, 0, 0.5]], "relaxed_in": "r²SCAN+rVV10", "starting_structure": "a calculated one from the Alexandria database"}, "values": {"host_band_gap_eV": 1.69, "stable_charges": [1, 0], "transition_levels": [{"charges": "+1/0", "above_valence_band_eV": null, "below_conduction_band_eV": null}]}, "ground_state": {"method": "r²SCAN+rVV10", "program": "our DFT code", "energy_above_hull_meV_per_atom": 13, "magnetic_order": "none"}, "notes_on_the_results": {"notes": ["VASP then ran HSE06 on three of the defect's structures and on the perfect cell, with the atoms held. Those are the states that were stable in r²SCAN or might become so, and the hybrid hasn't tested any other charge. The valence-band top is the perfect cell's highest level, moved by r²SCAN's step from its k-point to the true top, and the gap of 1.7 eV is HSE06's by our DFT code. These values leave out spin–orbit coupling, which narrows the ground state's gap by 0.07 eV.", "A carrier that is widely spread in r²SCAN isn't shown to be localised in the hybrid. In so small a cell its exchange with itself and the size correction then make its level too deep, so that isn't settled.", "As the Fermi level rises through the gap, the defect's charge goes from +1 to 0. (+1/0) isn't settled, and came out 1.59 eV above the valence-band top and 0.10 eV below the conduction-band bottom. No negative state was found to be stable in the gap (though the crossing (0/−1) lies only 0.36 eV inside the conduction band).", "Counting from the valence-band top, the study from r²SCAN+rVV10's energies, in the same gap, has (+1/0) not settled.", "At a charge of +1, it has 5 Ca at 2.38 to 2.88 Å, where P had 6 Ca at 2.79 to 2.84 Å (of which 1 Ca is now 3.13 Å away), and lies 0.3 Å off the site. At a charge of 0, with one unpaired electron and 74% of the atoms' spin on four Ca and one Sb, it has 4 Ca at 2.28 to 2.49 Å, where P had 6 Ca at 2.79 to 2.84 Å (of which 2 Ca are now 3.15 to 3.44 Å away), and lies 0.6 Å off the site.", "At a charge of 0 the structure wasn't relaxed in the hybrid, and may spread the electron too far in so polar a crystal, so its level may be deeper.", "At a charge of −1 the extra electrons spread widely from each of the search's usual starting structures that settled in PBEsol, whose conduction band lies too low. So four distorted starting structures were relaxed again at a k-point where that band lies 0.10 eV higher. None gave a settled structure with those electrons localised in the gap. A DX centre isn't ruled out."], "on_the_method": {"known_error": "Twenty donors' levels were 0.13 eV from measured ones on average, but the eight deeper than 0.1 eV were 0.3 off and the worst 1.2."}}, "run_times": {"this_property": ["Our DFT code, r²SCAN single point (20 atoms, 18 k-points): 20 s on 4 vCPUs (AMD EPYC).", "Our DFT code, r²SCAN single point (20 atoms, 72 k-points): 15 s on 16 vCPUs (AMD EPYC).", "Our DFT code, r²SCAN single point with band energies (20 atoms, 18 k-points, bands at 53 k-points): 15 s on 16 vCPUs (AMD EPYC).", "Our DFT code, r²SCAN single point with band energies (20 atoms, 18 k-points, bands at 5 k-points): 20 s on 4 vCPUs (AMD EPYC).", "Our DFT code, HSE06 single point (20 atoms, 24 k-points): 3.8 min on 32 vCPUs (AMD EPYC).", "Our DFT code, r²SCAN single point with band energies (20 atoms, 36 k-points, bands at 4 k-points): 11 s on 16 vCPUs (AMD EPYC).", "Our DFT code, r²SCAN DFPT Γ-point phonons, permittivity and Born charges with their ground state (20 atoms, 36 k-points, further k-points of its own for the field's response): 3.1 min on 16 vCPUs (Intel Xeon).", "pydefect, finite-size charge corrections, 23 runs: 1 to 6 s each on 4 vCPUs (AMD EPYC), summing to 71 s.", "Its runs, timed or not, include those on the perfect crystal, and the semilocal search for the defect's structures."]}}